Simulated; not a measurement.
{"formula": "CsBr", "space_group": "Pm-3m", "property": "the optical frequencies, with the atoms that move in each", "method": {"name": "lattice dynamics at Γ, starting from the crystal as relaxed in r²SCAN", "program": "our DFT code", "run_in": "r²SCAN", "as_run": ["Our DFT code calculated the vibrations at Γ by perturbation theory in r²SCAN, for the relaxed crystal."], "in_general": "The harmonic frequencies at the zone centre of the primitive cell are calculated in the ground state's own method and magnetic order, for a metal or an insulator. They leave out the longitudinal shift, anharmonicity and the rest of the zone, so they can't show that a crystal is stable. Against 15 or more crystals' measurements, r²SCAN's and HSE06's highest frequency was typically 2 or 3% off, more if soft. Our DFT code gives the force constants, or VASP the forces on displaced atoms, from which our own scripts take them. The scripts impose the crystal's symmetry and the acoustic sum rule, and find the modes."}, "notes": ["Our DFT code calculated the vibrations at Γ by perturbation theory in r²SCAN, for the relaxed crystal."], "structure": {"cell": {"a": 4.324}, "sites": [["Cs", "1a", 0, 0, 0], ["Br", "1b", 0.5, 0.5, 0.5]], "relaxed_in": "r²SCAN", "starting_structure": "a measured one from the Crystallography Open Database"}, "values": {"lowest_optical_vibration_at_Γ_in_cm⁻¹": 69, "highest_vibration_at_Γ_without_the_longitudinal_shift_in_cm⁻¹": 69}, "notes_on_the_results": {"notes": ["Optical vibrations at Γ in cm⁻¹: 69 (×3). Its kinetic energy is 62% Br and 38% Cs. In a polar crystal these are the transverse frequencies.", "Each element's frequency in cm⁻¹, if one of its atoms moved in every primitive cell, all in step, with the other atoms held, as a root mean square over sites and directions: Cs 42 and Br 55. The root mean square of all the frequencies at Γ, with the three acoustic ones as zero, is 49 cm⁻¹."]}, "run_times": {"this_calculation": ["Our DFT code, r²SCAN DFPT Γ-point phonons with their ground state (2 atoms, 108 k-points): 3 s on 4 vCPUs (Intel Xeon)."]}}